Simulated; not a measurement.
{"formula": "CsFePuS3", "space_group": "P2_1/m", "property": "plasma frequency and Fermi velocity", "method": {"name": "r²SCAN+rVV10", "program": "The DFT code and BoltzTraP2 26.3.1", "known_error": "In our tests on 28 metals, its plasma frequencies missed the measured ones by 13% in the median and were mostly too high, most of all in the magnets Fe and FeSn, at 1.7 and 2.6 times the measured."}, "notes": ["BoltzTraP2 interpolated the bands from 462 irreducible k-points. The sums over the Fermi surface are at 300 K, without spin–orbit coupling. The plasma frequency is Drude's, unscreened. All electrons are taken to have one mean free path λ, which isn't calculated. Correlations that make electrons heavier are left out.", "In reality an actinide's 5f bands are much changed by spin–orbit coupling and by correlation, which are left out, so these figures are only a rough guide wherever those bands reach the Fermi level.", "These are the figures of the magnetic order that is given, and can change much with that order.", "The remaining notes are on the crystal's structure and ground state.", "A partly filled 5f shell has several states in r²SCAN, and a calculation can end in one that is up to 0.1 eV per atom above the lowest, with another gap and another ranking of the magnetic orders.", "r²SCAN puts the filled 5f levels of plutonium too high and the empty ones too low, which can close a gap, and then makes its magnetic order unreliable.", "r²SCAN+rVV10 can give a metal moments that are too large, or that the real one lacks, and can choose the wrong order.", "r²SCAN puts the magnetic metals Cr, Fe and Co too low in energy beside many of their compounds, so this crystal's energy above the hull may be too high."], "caution": "Some of these results are doubtful; see the notes after them.", "values": {"plasma_frequency_eV": 0.23, "rms_fermi_velocity_1e5_m_per_s": 0.84, "resistivity_times_mean_free_path_1e-16_ohm_m2": 897, "lowest_plasma_frequency_eV": 0.09, "highest_plasma_frequency_eV": 0.28, "resistivity_times_mean_free_path_along_best_axis_1e-16_ohm_m2": 542, "resistivity_times_mean_free_path_along_worst_axis_1e-16_ohm_m2": null, "spin_polarisation_of_current_percent": 100}, "structure": {"cell": {"a": 9.479, "b": 4, "c": 9.612, "beta": 110.6}, "sites": [["Cs", "2e", 0.2067, 0.25, 0.2347], ["Fe", "2e", 0.0712, 0.25, 0.5898], ["Pu", "2e", 0.6679, 0.25, 0.1555], ["S", "2e", 0.127, 0.25, 0.8416], ["S", "2e", 0.5326, 0.25, 0.8495], ["S", "2e", 0.8126, 0.25, 0.4659]], "relaxed_in": "r²SCAN+rVV10", "starting_structure": "a calculated one from the Alexandria database"}, "ground_state": {"method": "r²SCAN+rVV10", "program": "dft", "energy_above_hull_meV_per_atom": 34, "magnetic_order": "ferrimagnetic", "kind_of_order_is_decided_in_this_method": false}, "notes_on_the_results": {"notes": ["The plasma frequency is 0.28 eV along b, 0.27 at 3° from [101] and 0.09 at 4° from [10−1], with a root mean square of 0.23.", "The resistivity times λ is 542 × 10⁻¹⁶ Ω m² along b, 786 at 4° from [101] and 4400 at 5° from [10−1], with a harmonic mean of 897. A product of over 999 isn't given as a value, since it is only rough, and the k-mesh's noise can make it far too low.", "The mean plasma frequency is 0.23 eV for the majority spin and 0.00 eV for the minority spin, which add in squares. In these sums the two spins have 0.08 and 0.00 states per eV and atom. With one relaxation time, the current's spin polarisation is 100%, in favour of the majority spin.", "A plasma frequency under 0.2 eV may be mostly the k-mesh's noise.", "In this method it has few carriers, whose number rests on a slight overlap of the bands, so these figures are only rough.", "The remaining notes are on the crystal's structure and ground state.", "The ground state's moments on plutonium are the spins alone, without the orbital moments that spin–orbit coupling brings. The real moments on plutonium, and their order, may be quite different, or they may vanish.", "The magnetic order is undecided, since the lowest states are too close to rank with confidence.", "The ground state's bands, in r²SCAN+rVV10, touch or overlap only slightly, and that functional can close a real gap.", "Spin–orbit coupling takes the ground state's density of states at the Fermi level from 0.12 to 0.16 per eV per atom."]}, "run_times": {"this_property": ["r²SCAN+rVV10 single point with band energies, 5 runs (12 atoms, 240 k-points, spin-polarised): from 3.5 min (bands at 65 k-points) to 8.2 min (bands at 462 k-points) on 16 vCPUs (Intel Xeon), summing to 25 min.", "BoltzTraP2, band interpolation and Boltzmann transport, 3 runs (12 atoms): from 3 s (9 bands, 65 irreducible k-points) to 3 s (10 bands, 462 irreducible k-points) on 4 vCPUs (AMD EPYC), summing to 9 s.", "Together these used 6.7 vCPU-hours."]}}